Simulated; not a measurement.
{"formula": "TaTeCl9", "space_group": "P-1", "property": "relaxed structure and formation energy", "method": {"name": "r²SCAN+rVV10", "program": "dft", "known_error": "On crystals of molecules or chains in our tests, it missed measured formation enthalpies by 0.07 eV per atom and volumes by 3% on average. Its competing phases and elements may have used any of our builds. Put on one zero, their energies agreed within 0.13 meV per atom in nine of ten, but about one magnetic run in fifty ended in another state."}, "notes": ["A learned potential took the relaxation's first steps, and DFT finished it. No distortion of lower symmetry was looked for, except any that an order of spins or orbitals brings, so the crystal may be unstable against one.", "The values with spin–orbit coupling rest on a further run, with no atom moved. All the others leave it out.", "The hull is built from a list of measured and predicted phases of these elements, in the same method. Most of those were relaxed by a learned potential and then loosely by DFT, which in a few left the potential's cell as it was.", "In our tests the cohesive energies of 22 transition metals missed by 0.4 eV per atom on average, and a compound carries its elements' errors in proportion.", "The cohesive energy is relative to free atoms, and not to free molecules.", "A label such as Cl1 counts that element's sites, in the structure's order.", "The formation energy is relative to bcc Ta, trigonal Te and Cl₂ molecules.", "In a crystal of molecules, the gap in r²SCAN+rVV10 was typically 35 to 45% narrower than by G₀W₀ in our tests."], "values": {"formation_energy_eV_per_atom": -1.271, "energy_above_hull_meV_per_atom": 0, "cohesive_energy_eV_per_atom": 3.33, "band_gap_eV": 2.85, "gap_is_direct": false, "least_direct_gap_eV": 2.91, "density_g_per_cm3": 3.49, "volume_Å3_per_atom": 27.13, "magnetic_order": "none", "formation_energy_with_spin_orbit_eV_per_atom": -1.266, "band_gap_with_spin_orbit_eV": 2.79, "least_direct_gap_with_spin_orbit_eV": 2.85, "dimensions_of_bonding": 0, "is_polar": false, "nearest_neighbours_Å": {"Ta–Cl": 2.28, "Te–Cl": 2.32}, "neighbours": {"Ta": "6 Cl at 2.28 to 2.45 Å [TaCl₆ octahedron, angles 85 to 96°]", "Te": "5 Cl (3 at 2.32 to 2.34 and 2 at 2.89 to 2.94 Å) [TeCl₃ trigonal pyramid]", "Cl1, Cl4, Cl5, Cl7 and Cl8": "1 Ta at 2.28 to 2.44 Å", "Cl2, Cl6 and Cl9": "1 Te at 2.32 to 2.34 Å", "Cl3": "1 Ta at 2.45 Å and 1 Te at 2.89 Å (Ta–Cl–Te 132°)"}, "lowest_mixture_of_other_formulas": [{"formula": "TaCl5", "space_group": "C2/m", "share_of_atoms": 0.545, "formation_energy_eV_per_atom": -1.654, "structure_is_from": "the Materials Project"}, {"formula": "TeCl4", "space_group": "C2/c", "share_of_atoms": 0.455, "formation_energy_eV_per_atom": -0.803, "structure_is_from": "the Materials Project"}], "energy_above_that_mixture_meV_per_atom": -4}, "structure": {"cell": {"a": 6.328, "b": 9.186, "c": 11.197, "alpha": 105.51, "beta": 106.86, "gamma": 91.18}, "sites": [["Ta", "2i", 0.1255, 0.2566, 0.2028], ["Te", "2i", 0.2986, 0.3258, 0.6662], ["Cl", "2i", 0.0177, 0.9636, 0.7781], ["Cl", "2i", 0.0542, 0.8041, 0.4373], ["Cl", "2i", 0.1068, 0.6091, 0.6712], ["Cl", "2i", 0.1449, 0.7541, 0.9873], ["Cl", "2i", 0.2558, 0.5086, 0.2022], ["Cl", "2i", 0.2811, 0.3608, 0.8757], ["Cl", "2i", 0.3772, 0.1465, 0.1061], ["Cl", "2i", 0.4066, 0.301, 0.4126], ["Cl", "2i", 0.4771, 0.1049, 0.6642]], "relaxed_in": "r²SCAN+rVV10", "before_relaxation": {"source": "a calculated one from the Materials Project", "space_group": "P-1", "cell": {"a": 6.502, "b": 9.389, "c": 11.448, "alpha": 105.4, "beta": 105.75, "gamma": 91.77}, "sites": [["Ta", "2i", 0.1316, 0.2603, 0.2064], ["Te", "2i", 0.3011, 0.3342, 0.6659], ["Cl", "2i", 0.0058, 0.9575, 0.7754], ["Cl", "2i", 0.037, 0.7976, 0.4336], ["Cl", "2i", 0.0983, 0.6092, 0.6717], ["Cl", "2i", 0.127, 0.751, 0.9785], ["Cl", "2i", 0.262, 0.508, 0.2057], ["Cl", "2i", 0.2787, 0.3654, 0.8689], ["Cl", "2i", 0.3777, 0.1555, 0.1097], ["Cl", "2i", 0.4002, 0.304, 0.41], ["Cl", "2i", 0.476, 0.1205, 0.6622]]}}, "notes_on_the_results": {"notes": ["Through its 6 Cl, Ta shares corners with 2 Te. Through its 5 Cl, Te shares corners with 2 Ta.", "The strongest bonds, judged by their lengths, form separate TaCl₆ and TeCl₃ groups, and the shortest contact between those is Te–Cl at 2.89 Å.", "Another structure of this formula, one from the Materials Project in space group C2/c, lies 2 meV per atom above the crystal, which counts as a tie, and its volume is about 3% larger.", "No moments survive from a start with parallel spins.", "The band gap is indirect, from a point near k = (0.29, −0.07, 0.32) to the zone-boundary point k = (0.5, 0, −0.5). At their nearest, the two edges' k-points lie 0.29 Å⁻¹ apart. The least direct gap lies at a point near k = (0.41, 0.02, −0.56). Here k is in the reciprocal axes of the conventional cell."]}, "run_times": {"relaxation_and_ground_state": ["The learned potential PET-MAD, first guess at the structure, which DFT may not use (22 atoms): 11 s on 4 vCPUs (AMD EPYC).", "r²SCAN+rVV10 single point (22 atoms, 16 k-points, spin-polarised): 20 s on 16 vCPUs (Intel Xeon).", "r²SCAN+rVV10 single point (22 atoms, 12 k-points): 18 s on 4 vCPUs (Intel Xeon).", "r²SCAN+rVV10 relaxation, 2 runs (22 atoms): 13 s (16 k-points, 10 steps) and 17 s (60 k-points, 2 steps) on 16 vCPUs.", "r²SCAN+rVV10 single point with band energies, 3 runs (22 atoms, 16 k-points): from 15 s (bands at 45 k-points) to 54 s (bands at 86 k-points) on 16 vCPUs (Intel Xeon), summing to 96 s.", "r²SCAN+rVV10+SOC single point with band energies (22 atoms, 12 k-points, bands at 15 k-points): 44 s on 16 vCPUs (Intel Xeon).", "Together these used 53 vCPU-minutes."]}}